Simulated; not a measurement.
{"formula": "TiNBr", "space_group": "Pmmn", "property": "point defect", "of": {"defect": "Fe on Ti's site"}, "method": {"name": "r²SCAN+rVV10 supercell at one k-point, searched from several starting structures in PBEsol, relaxed in VASP, given its energies by single points in our DFT code, corrected for its size, and set against HSE06's band edges", "program": "VASP 6.6.1 for the supercells' structures, with our DFT code for their energies, our DFT code for the band edges and the permittivity, our DFT code for the search for higher spins, and pydefect 0.10.1 for the correction", "known_error": "Twenty-nine levels of Ti to Cu, nearly all in tetrahedral semiconductors, were 0.2 eV from measured ones on average, but both in gaps of over 3.5 eV were 0.8 too high; formation energies were 0.5 eV off for Schottky and Frenkel pairs, nearly all in halides, and a like calculation of neutral oxygen vacancies was 0.8 eV off. All those tests but the oxygen vacancies' had VASP's energies for the supercells, and not our DFT code's. For those energies the cells weren't relaxed again in our DFT code, which would usually change the energies only slightly. A capture's relaxation and emission peak are more sensitive to that."}, "notes": ["Charges from +4 to −4 were calculated, in a supercell of 48 atoms whose images lie 10.3 Å apart. There, at one mean-value k-point, away from Γ, VASP relaxed 47 defect structures with PBEsol, and then, with r²SCAN+rVV10, the best at each charge that the defect held. A relaxation stops, often at its first step in the second functional, once it is predicted to gain under 4 meV more in the first or 8 meV in the second, and that gain is counted. One that runs out of steps may have up to 50 meV left. The size correction (after Kumagai and Oba) uses a static permittivity of 5 to 78 by axis.", "Only the nearest neighbours are listed, so longer bonds may be left out."], "caution": "Some of these results are doubtful; see the notes after them.", "values": {"host_band_gap_eV": 1.6, "stable_charges": [4, 0, -1], "further_charges_may_be_stable": true, "transition_levels": [{"charges": "+4/0", "above_valence_band_eV": null, "below_conduction_band_eV": null}, {"charges": "0/-1", "above_valence_band_eV": 0.84, "below_conduction_band_eV": 0.76}], "formation_energy_with_fermi_level_at_valence_band_top_eV": {"+4": null, "+3": 1.3, "+1": 1.83, "0": 2.16, "-1": 3.01}, "formation_energy_with_fermi_level_in_mid_gap_eV": 2.16, "growth_for_these_energies": {"chemical_potentials_from_elements_at_0_K_eV": {"Fe": -0.35, "Ti": -3.19}, "in_equilibrium_with": ["solid TiBr₄ (structure by analogy)", "solid FeBr₂ from the Materials Project", "solid TiN from the Materials Project"]}, "unpaired_electrons": {"+4": null, "0": 4, "-1": 5}, "capture_of_a_carrier": {"charge_before": -1, "captures": "hole", "zero_phonon_line_eV": 0.84, "relaxation_energy_eV": 0.48, "mean_phonon_energy_meV": 60, "huang_rhys_factor": 8.1, "classical_barrier_to_nonradiative_capture_eV": 0.07, "emission_peak_if_radiative_eV": null, "emission_width_at_300_K_eV": null}}, "structure": {"origin_choice": 2, "cell": {"a": 3.354, "b": 3.913, "c": 8.333}, "sites": [["Ti", "2a", 0.25, 0.25, 0.0903], ["N", "2b", 0.25, 0.75, 0.041], ["Br", "2b", 0.25, 0.75, 0.6718]], "relaxed_in": "r²SCAN+rVV10", "starting_structure": "a measured one from the Crystallography Open Database"}, "ground_state": {"method": "r²SCAN+rVV10", "program": "our DFT code", "energy_above_hull_meV_per_atom": 0, "magnetic_order": "none"}, "notes_on_the_results": {"notes": ["Aligned by the mean electrostatic potential, HSE06's valence-band top lies 0.35 eV below r²SCAN+rVV10's, and its conduction-band bottom 0.36 eV above r²SCAN+rVV10's, whose gap is 0.89 eV with the supercell's settings. Unless it is said below, a deep level stays put while those edges move, so its depth changes by that edge's shift.", "The formation energies and levels are from single points in our DFT code with r²SCAN+rVV10, at the same k-point, on the structures that VASP relaxed: the perfect cell's and the defect's at charges of +4, +3, +2, +1, 0, −1, −2 and −3. The elements' energies are our DFT code's too, as the chemical potentials are. The structures, the spins, the orbitals that decide which states count and the relaxation that follows a capture are VASP's. So are r²SCAN's own gap and band edges above.", "It isn't clear whether one of its orbitals shifts with a band edge from r²SCAN to HSE06, which leaves its level (−1/−2) unsettled.", "At a charge of −2, with four unpaired electrons and 81% of the atoms' spin on one Fe, it has 4 N at 2.04 to 2.12 Å and 2 Br at 2.59 Å, where Ti had 4 N at 2.00 Å and 2 Br at 2.60 Å. At a charge of −1, with five unpaired electrons and 81% of the atoms' spin on one Fe, it has 4 N at 2.02 to 2.08 Å and 2 Br at 2.60 Å, where Ti had 4 N at 2.00 Å and 2 Br at 2.60 Å. At a charge of 0, with four unpaired electrons and 83% of the atoms' spin on one Fe, it has 4 N at 1.91 to 1.97 Å and 2 Br at 2.68 Å, where Ti had 4 N at 2.00 Å and 2 Br at 2.60 Å. At a charge of +4, with four unpaired electrons and 80% of the atoms' spin on one Fe, it has 4 N at 1.92 to 2.11 Å and 2 Br at 2.37 to 2.50 Å, where Ti had 4 N at 2.00 Å and 2 Br at 2.60 Å, and lies 0.5 Å off the site, and one N atom has moved 1.6 Å off its site, and two N have formed a bond of 1.17 Å.", "By these energies the crystal can't form from Br₂ and N₂ at 1000 K and 1 bar (−1.08 eV for Br and −1.03 eV for N), so the growth that needs the least of those gases is taken, whether or not it is the best.", "Where a closed shell's last filled and first empty orbitals lay close in energy and were at least partly localised, our DFT code relaxed it in r²SCAN+rVV10 both without spin and as a triplet. For the charge of +4, where they lay 0.45 eV apart, the triplet was then relaxed in VASP too, and there it lies 0.84 eV lower than the closed shell, and so takes its place. The same test on that triplet gave a quintet, which was then relaxed in VASP too, and there it lies 0.06 eV lower than the triplet, and so takes its place. So the spin at +4 is unsure in r²SCAN+rVV10. No state with opposed spins and no net moment was sought.", "At a charge of −1 the defect can capture a hole from the valence-band top, which frees 0.84 eV. The atoms then move, by 1.9 amu^½ Å in mass-weighted distance, and give 0.48 eV to phonons, so the emission peaks at 0.36 eV. Of that relaxation, 0.14 eV is the correction for the cell's size, mostly for the ions' polarisation beyond it. The motion and its forces are only those within the cell. By the forces that set off that motion, the phonons' mean energy is 60 meV, and so the Huang–Rhys factor is 8.1. That makes the band 0.40 eV wide at half its height in the cold, and 0.44 eV at 300 K. The two states' parabolas cross 0.07 eV up, which is the classical barrier to capture without light. Any error in HSE06's gap passes into these energies. Stiff modes rule the phonons' mean energy, so the Huang–Rhys factor is a lower bound. This isn't the light of a transition within Fe's own d or f shells, which wasn't calculated. By these energies so much of what the capture frees goes to phonons that it would hardly give light, so its peak and width are only for information. In our tests in GaN, this method's emission peaks were 0.15 to 0.9 eV too low.", "Where Fe has a partly filled d or f shell, its levels are less sure, since r²SCAN misplaces such a shell. At a charge of +2 a state with four unpaired electrons lay lowest in PBEsol, but had some of its charge in a band. So the one that was kept, with no unpaired electrons, may be an excited state, and that charge more stable than it seems.", "This method gives each carrier all of its band edge's move from r²SCAN to HSE06, or none of it, though a carrier may really take a part. Carriers that several atoms near the defect share are given none, which may leave the calculated state too low at a charge of +1. Carriers in a wide orbital are given all of it, which raises the calculated state by 0.4 eV at a charge of −3, and may be too much. So the energy at a charge of −3 turns on that, and isn't settled.", "Where this defect's charge is +4, +3 or +2, an atom has left its site, or a carrier lies some way off, so the defect has no clear centre. The size correction's point charge is then put at whichever of several places, among the defect's parts, makes the correction largest. One point charge describes so extended a defect only roughly, so those energies and their levels are less sure.", "The energy at a charge of −2 turns on whether one of its orbitals shifts with a band edge from r²SCAN to HSE06, so neither that nor its levels are settled. Whether a charge more negative than −1 is stable isn't known, since that turns on an energy that this method can't give.", "These numbers aren't settled, and are only for information. With the Fermi level at the valence-band top, the formation energy came out at 4.45 eV at a charge of −2 and 6.76 eV at −3. Counted from the valence-band top, the runs put the level (−1/−2) at 1.44 eV.", "With the Fermi level at the valence-band top, the formation energy is 2.52 eV at a charge of +2. By these runs that charge is never stable.", "At one or more charges, the potentials at the distant atoms, on which the correction for the supercell's size is aligned, disagree among themselves. So that correction is unusually uncertain there, and the values that it's likeliest to spoil aren't given.", "The remaining notes are on the crystal's structure and ground state.", "At its size, the gap in r²SCAN+rVV10 is typically 20 to 40% too narrow, by our tests, and can be under half the real one."]}, "run_times": {"this_property": ["Our DFT code, r²SCAN single point, 2 runs (6 atoms): 5 s (336 k-points) and 7 s (80 k-points) on 4 vCPUs.", "Our DFT code, r²SCAN single point with band energies, 2 runs (6 atoms, 210 k-points): 4 s (bands at 12 k-points) and 13 s (bands at 219 k-points) on 4 vCPUs.", "Our DFT code, HSE06 single point (6 atoms, 128 k-points): 12 s on 16 vCPUs (Intel Xeon).", "Our DFT code, r²SCAN single point with band energies (6 atoms, 216 k-points, bands at 4 k-points): 7 s on 4 vCPUs (Intel Xeon).", "Our DFT code, r²SCAN DFPT Γ-point phonons, permittivity and Born charges with their ground state (6 atoms, 210 k-points, 1,666-point k-mesh for the density and further k-points of its own for the field's response): 2.3 min on 16 vCPUs (Intel Xeon).", "pydefect, finite-size charge corrections, 62 runs: 2 to 4 s each on 4 vCPUs, summing to 2.5 min.", "Our DFT code, r²SCAN+rVV10 relaxation of a supercell's atoms, to compare its spins, 4 runs (48 atoms, 1 k-point): from 39 s (2 steps) to 4.5 min (spin-polarised, 2 steps) on 4 vCPUs (Intel Xeon), summing to 11 min.", "Our DFT code, r²SCAN+rVV10 single point, 9 runs (48 atoms, 1 k-point): from 19 s to 51 s (spin-polarised, charged cell) on 4 vCPUs (Intel Xeon), summing to 4.9 min.", "Our DFT code, r²SCAN+rVV10 single point with band energies (6 atoms, 216 k-points, bands at 4 k-points): 7 s on 4 vCPUs (Intel Xeon).", "Its runs, timed or not, include those on the perfect crystal, and any on an element, but not those behind its hull of competing phases."]}}